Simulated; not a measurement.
{"formula": "Hf2MnAu", "space_group": "P4/mmm", "property": "magnetocrystalline anisotropy and orbital moments", "method": {"name": "r²SCAN with spin–orbit coupling, in the projected form, by second variation, summed by tetrahedra", "program": "dft", "known_error": "On 20 ferromagnetic metals in our tests, given their measured structures and orders, it had the measured easy direction for 16 and the anisotropy constant within a factor of two for 10, but another order can reverse its sign. r²SCAN has no unique form for spins that can tilt. On 60 random magnets with small cells, in the DFT code but with smearing, older PAW data and coarser k-meshes, the spin–orbit part in its multicollinear form, which we trust less, differed from the projected form's by a median of 21%, and had the other sign for 6. In the projected form, second variation came within 10% of self-consistent runs for 56 of the 58 of those that had both."}, "notes": ["With so heavy an element, second variation can be a third off a self-consistent result.", "The anisotropy is for 0 K, and includes the dipolar energy. We haven't tested the orbital moments against measurements.", "The remaining notes are on the crystal's structure and ground state.", "r²SCAN can give a metal moments that are too large, or that the real one lacks, and can choose the wrong order."], "values": {"anisotropy_constant_MJ_per_m3": 1.3, "anisotropy_energy_meV_per_magnetic_atom": 0.6, "easy_axis": "c", "direction_is_clear_of_the_k_point_error": true, "orbital_moments_μB": {"spins along c": {"Hf": -0.057, "Mn": -0.022}, "spins along a": {"Hf": -0.047, "Mn": -0.012}}}, "structure": {"cell": {"a": 3.222, "c": 7.133}, "sites": [["Hf", "2g", 0, 0, 0.2372], ["Mn", "1c", 0.5, 0.5, 0], ["Au", "1d", 0.5, 0.5, 0.5]], "relaxed_in": "r²SCAN", "starting_structure": "a calculated one from the Alexandria database"}, "ground_state": {"method": "r²SCAN", "program": "dft", "energy_above_hull_meV_per_atom": 91, "magnetic_order": "antiferromagnetic"}, "notes_on_the_results": {"notes": ["In the calculated order, spins are parallel out to 6.44 Å, and opposed in all of the Mn–Mn pairs at 7.13 Å and in none at 7.20 Å. The real crystal's pattern can be another.", "Spin–orbit coupling is added to the collinear state by second variation. In r²SCAN the spin moments within atomic spheres are Hf ±0.39, Mn ±3.23 μB. The magnetic atoms are taken to be those of Mn.", "The easy axis is c. Spins at right angles to it, along a, cost 0.60 meV per magnetic atom more, so K = 1.30 MJ/m³, to within about 0.14 from the k-points and how they are summed.", "In meV per magnetic atom, the energy along a less that along c is made of +0.69 from spin–orbit coupling in second variation with smearing, −0.02 from removing the smearing and −0.07 from the dipolar fields between the atoms (without a sample's shape). Half the change in each element's spin–orbit energy is Hf +0.44, Mn −0.04, Au +0.25. That splits what two elements cause together equally between them, and would add up to the first part if second order were exact.", "Orbital moments are means over a site's atoms, projected on orthogonalised (Löwdin) atomic orbitals, in second variation, and positive where parallel to the atom's spin.", "The dipolar part is summed over the spin density of the run without spin–orbit coupling. It leaves out each atom's field on itself, taking an atom to be all the points that lie nearest to it.", "In its projected form, r²SCAN sees the spin density only along the direction that is being tested, so a tilt of the spins away from that direction has no exchange field.", "The finest k-mesh has 7,776 points. The directions' energies are summed on it by tetrahedra, which have no smearing but converge more slowly with the k-mesh. The density, the spin and orbital moments and the elements' shares have a Gaussian smearing of 0.1 eV. The PAW data and the cutoff, of 528 eV, are the defaults of the DFT code."]}, "run_times": {"this_property": ["r²SCAN single point (8 atoms, 288 k-points, spin-polarised): 54 s on 4 vCPUs (Intel Xeon).", "NumPy and SciPy, dipolar sum over the spin density: 8 s on 4 vCPUs (Intel Xeon).", "r²SCAN single point with force-theorem magnetic anisotropy, continued from the converged state, 2 runs (8 atoms, 288 k-points, spin-polarised): 7.1 min (2,304-point k-mesh for the non-self-consistent bands) and 18 min (7,776-point k-mesh for the non-self-consistent bands) on 4 vCPUs (Intel Xeon).", "Together these used 1.7 vCPU-hours."]}}